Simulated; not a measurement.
{"formula": "Li3SmSb2", "space_group": "P-3m1", "property": "plasma frequency and Fermi velocity", "method": {"name": "r²SCAN", "program": "Our DFT code and BoltzTraP2 26.3.1", "known_error": "In our tests on 28 metals, its plasma frequencies missed the measured ones by 13% in the median and were mostly too high, most of all in the magnets Fe and FeSn, at 1.7 and 2.6 times the measured."}, "notes": ["The remaining notes are on the crystal's structure and ground state.", "Sm is calculated as trivalent, with its 4f electrons held in the core, so their moment and levels are left out. Its PAW file is pslibrary's, regenerated with an added f projector that was set by agreement with VASP.", "The ground state's values with spin–orbit coupling are our DFT code's without it, plus the changes that VASP finds in r²SCAN, since our DFT code can't add it with our PAW files that hold 4f electrons in the core."], "caution": "Some of these results are doubtful; see the notes after them.", "values": {"plasma_frequency_eV": null, "rms_fermi_velocity_1e5_m_per_s": null, "resistivity_times_mean_free_path_1e-16_ohm_m2": null}, "structure": {"cell": {"a": 4.567, "c": 7.279}, "sites": [["Li", "1a", 0, 0, 0], ["Li", "2d", "1/3", "2/3", 0.1463], ["Sm", "1b", 0, 0, 0.5], ["Sb", "2d", "1/3", "2/3", 0.7526]], "relaxed_in": "r²SCAN", "starting_structure": "a calculated one from the Materials Project"}, "ground_state": {"method": "r²SCAN", "program": "our DFT code", "energy_above_hull_meV_per_atom": 0, "magnetic_order_without_4f_moments": "none"}, "notes_on_the_results": {"notes": ["BoltzTraP2 interpolated the bands from 506 irreducible k-points. The sums over the Fermi surface are at 300 K, without spin–orbit coupling. The plasma frequency is Drude's, unscreened. All electrons are taken to have one mean free path λ, which isn't calculated. Correlations that make electrons heavier are left out. The figures below failed a check, so they are only a guide, and aren't given as values.", "The plasma frequency is 0.28 eV in the ab plane and 0.43 along c, with a root mean square of 0.34. The root-mean-square velocity is 2.64 × 10⁵ m/s.", "The resistivity times λ is 1600 × 10⁻¹⁶ Ω m² in the ab plane and 862 along c, with a harmonic mean of 1200. A product of over 999 isn't given as a value, since it is only rough, and the k-mesh's noise can make it far too low.", "With under 0.02 states per eV and atom at the Fermi level the sums are unsure, since the k-meshes may miss or misjudge such small pockets of carriers. The valence and conduction bands overlap by next to nothing, if at all, so the number of carriers depends strongly on the temperature.", "The remaining notes are on the crystal's structure and ground state.", "The ground state's bands, in r²SCAN, touch or overlap only slightly, and that functional can close a real gap."]}, "run_times": {"this_property": ["Our DFT code, r²SCAN single point with band energies, 2 runs (6 atoms, 450 k-points): 11 s (bands at 80 k-points) and 17 s (bands at 202 k-points) on 4 vCPUs (AMD EPYC).", "Our DFT code, r²SCAN single point with band energies, 3 runs (6 atoms, 450 k-points): from 7 s (bands at 320 k-points) to 9 s (bands at 506 k-points) on 16 vCPUs (AMD EPYC), summing to 23 s.", "BoltzTraP2, band interpolation and Boltzmann transport, 3 runs (6 atoms, 4 bands): from 4 s (80 irreducible k-points) to 5 s (506 irreducible k-points) on 4 vCPUs (AMD EPYC), summing to 13 s.", "Together these used 8.9 vCPU-minutes."]}}